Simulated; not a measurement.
{"guest": "Pt", "face": "MnP-type RhSi(011)", "about": "Pt in place of Si, from the face inwards. That bears on whether it gathers at the face of a growing film of RhSi, or is buried in it. The face was cut from the crystal with a = 5.57, b = 3.11, c = 6.39 Å, with Si outermost.", "method": "Plane-wave PAW DFT in VASP 6.6.1, with its usual datasets at 450 eV. rev-vdW-DF2 made the structures, from the proposals of the learned potential PET-MAD. RPBE, BEEF-vdW and r²SCAN+rVV10 are single points on those, with all lengths scaled to each one's own lattice. The face is an ideal one, in a small cell with no other defect, and energies are electronic unless they say otherwise. The slab is Rh32Si32, 9.8 Å thick with its lowest 20 atoms held, in a cell of 0.79 nm² by 23.6 Å. Its k-mesh is 3×3 for structures and 4×4 shifted for energies, which are extrapolated from a Gaussian smearing of 0.2 eV, and have a dipole correction. The slab's runs have no spin, and each state was tested for a magnet from one start in rev-vdW-DF2. Against rev-vdW-DF2's, lengths are +0.8% in RPBE, +0.5% in BEEF-vdW, -0.5% in r²SCAN+rVV10. The guest is counted from solid Pt, and the atom that it replaces from solid Si, which needn't be in equilibrium with this compound.", "search": "One Si atom was replaced in each of 4 of its planes. At each site, PET-MAD relaxed 32 starts up to 1.5 Å off the site, and DFT the lowest one or two that stayed within 2.4 Å of it and left the other atoms on theirs. Any structure in which whole planes of the film had slid was set aside, even if lower, since these values are for the unfaulted film. The guest may be lower between the atoms, on top of the face, or where a neighbour has filled the site, none of which is sought here, and nor is any barrier.", "known_errors": ["Our check against measurements, mostly quoted ones, had only lone atoms in pure metals, with no halogen and only two on a lattice site. It added the interstitials' zero-point energies. For the deepest H's energy against the enthalpy of solution in the bulk, in 14 cases (H), rev-vdW-DF2 was off by a mean 0.11 eV (24% of their mean size), and by 21% in the changes between them, which met our mark. The first figure is 42% in RPBE, 52% in BEEF-vdW and 23% in r²SCAN+rVV10. For the face's state against the deepest, beside the enthalpy of segregation, in 15 cases (C, S, Si and H), rev-vdW-DF2 was off by a mean 0.29 eV (23% of their mean size), and by 56% in the changes between them, which missed our mark. The first figure is 25% in RPBE, 25% in BEEF-vdW and 30% in r²SCAN+rVV10. Those on a lattice site were off by 0.70 eV (50%) and 0.75 eV (79%), against measurements that we had marked beforehand as weak.", "In random samples, the differences between a case's states and tops moved by a mean 0.01 eV (1% of their mean size) and at most 0.10 eV, in 174 cases, with two more k-points each way in rev-vdW-DF2. Lone atoms' formation energies then moved by a mean 0.01 eV (1% of their mean size) and at most 0.14 eV, in 171 cases. The Bader charges' grid wasn't tested.", "Our DFT code, a second code with its own datasets, differed on the energies between states and tops by a mean 0.02 eV (1% of their mean size) and at most 0.14 eV, in 122 cases, and in r²SCAN+rVV10 by a mean 0.02 eV (1% of their mean size) and at most 0.15 eV, in 122 cases. It didn't repeat the formation energies.", "On lattice sites, a larger slab moved those differences in rev-vdW-DF2 by a mean 0.11 eV (13% of their mean size) and at most 0.53 eV, in 18 cases, and the formation energies by a mean 0.09 eV (5% of their mean size) and at most 0.59 eV, in 20 cases.", "Between the atoms, a larger slab moved those differences in rev-vdW-DF2 by a mean 0.08 eV (4% of their mean size) and at most 0.37 eV, in 9 cases, and the formation energies by a mean 0.05 eV (4% of their mean size) and at most 0.20 eV, in 9 cases.", "With three times the starts, on the same potential, 1 of 119 states and 1 of 15 tops were new or over 0.05 eV lower."], "sites": [{"site_under_the_outermost_atoms_Å": 0.0, "the_guest_lies": "in the site", "formation_energy_eV": {"rev-vdW-DF2": 2.04, "RPBE": 1.79, "BEEF-vdW": 1.72, "r²SCAN+rVV10": 2.12, "range": "0.40 eV, 21% of their mean size", "signs": "agree"}, "energy_over_that_at_4.2_Å_eV": {"rev-vdW-DF2": -0.98, "RPBE": -1.11, "BEEF-vdW": -1.18, "r²SCAN+rVV10": -1.09, "range": "0.20 eV, 18% of their mean size", "signs": "agree"}, "in_rev-vdW-DF2": {"move_off_the_site_Å": 0.54, "height_over_the_clean_face's_outermost_atoms_Å": 0.47, "nearest_neighbours_Å": {"Si": [2.44], "Rh": [2.59, 2.64, 2.71, 2.75]}, "bader_charge_e": -0.47, "largest_move_of_a_film_atom_Å": 0.2, "it_and_its_neighbours_Å": "Pt 0.00 0.00 0.47; Si -1.10 -1.33 -1.25; Rh -2.23 0.75 -0.63; Rh 1.27 -1.88 -0.88; Rh 2.41 0.66 -0.59; Rh -0.03 2.45 -0.77"}}, {"site_under_the_outermost_atoms_Å": 1.4, "the_guest_lies": "beside or over the vacancy, rather than in it", "formation_energy_eV": {"rev-vdW-DF2": 2.55, "RPBE": 2.17, "BEEF-vdW": 2.19, "r²SCAN+rVV10": 2.58, "range": "0.41 eV, 17% of their mean size", "signs": "agree"}, "energy_over_that_at_4.2_Å_eV": {"rev-vdW-DF2": -0.47, "RPBE": -0.73, "BEEF-vdW": -0.71, "r²SCAN+rVV10": -0.64, "range": "0.26 eV, 41% of their mean size", "signs": "agree"}, "in_rev-vdW-DF2": {"move_off_the_site_Å": 1.98, "height_over_the_clean_face's_outermost_atoms_Å": 0.6, "nearest_neighbours_Å": {"Si": [2.27], "Rh": [2.59, 2.64, 2.68]}, "bader_charge_e": -0.69, "largest_move_of_a_film_atom_Å": 0.2, "it_and_its_neighbours_Å": "Pt 0.00 0.00 0.60; Si 1.42 1.68 0.03; Rh 0.44 -2.34 -0.43; Rh -0.92 2.12 -0.69; Rh -2.26 -0.34 -0.80"}}, {"site_under_the_outermost_atoms_Å": 2.6, "the_guest_lies": "in the site", "formation_energy_eV": {"rev-vdW-DF2": 2.91, "RPBE": 2.74, "BEEF-vdW": 2.69, "r²SCAN+rVV10": 3.03, "range": "0.34 eV, 12% of their mean size", "signs": "agree"}, "energy_over_that_at_4.2_Å_eV": {"rev-vdW-DF2": -0.11, "RPBE": -0.16, "BEEF-vdW": -0.21, "r²SCAN+rVV10": -0.19, "range": "0.10 eV, 60% of their mean size", "signs": "agree"}, "in_rev-vdW-DF2": {"move_off_the_site_Å": 0.32, "height_over_the_clean_face's_outermost_atoms_Å": -2.27, "nearest_neighbours_Å": {"Si": [2.46, 2.57, 2.6], "Rh": [2.63, 2.64, 2.68, 2.68, 2.71, 2.8]}, "bader_charge_e": -0.66, "largest_move_of_a_film_atom_Å": 0.58, "it_and_its_neighbours_Å": "Pt 0.00 0.00 -2.27; Si 2.19 0.77 -1.45; Si 0.97 -0.87 -0.05; Si 1.06 1.50 -4.10; Rh -0.08 1.32 0.00; Rh -0.03 -2.42 -3.33; Rh -1.19 2.14 -3.35; Rh 2.21 -0.61 -3.65; Rh -1.33 -1.34 -0.32; Rh -2.43 -0.42 -3.59"}}, {"site_under_the_outermost_atoms_Å": 4.2, "the_guest_lies": "in the site", "formation_energy_eV": {"rev-vdW-DF2": 3.02, "RPBE": 2.91, "BEEF-vdW": 2.89, "r²SCAN+rVV10": 3.22, "range": "0.33 eV, 11% of their mean size", "signs": "agree"}, "in_rev-vdW-DF2": {"move_off_the_site_Å": 0.25, "height_over_the_clean_face's_outermost_atoms_Å": -4.2, "nearest_neighbours_Å": {"Si": [2.41, 2.42], "Rh": [2.61, 2.62, 2.62, 2.63, 2.7, 2.75]}, "bader_charge_e": -0.77, "largest_move_of_a_film_atom_Å": 0.4, "it_and_its_neighbours_Å": "Pt 0.00 0.00 -4.20; Si -1.04 -1.56 -2.69; Si -2.05 -0.76 -5.24; Rh 0.16 -1.28 -6.47; Rh -2.28 0.69 -3.12; Rh 0.03 2.50 -3.42; Rh 1.29 -2.17 -3.47; Rh 2.50 0.44 -3.28; Rh 1.41 1.28 -6.17"}}], "run_times": ["rev-vdW-DF2 single points on a crystal at several volumes in VASP, 3 runs (1 to 8 atoms): 353 to 872 s each on 16 vCPUs (AMD EPYC, Intel Xeon).", "RPBE single points on a crystal at several volumes in VASP, 3 runs (1 to 8 atoms): 21 to 295 s each on 16 vCPUs (AMD EPYC).", "BEEF-vdW single points on a crystal at several volumes in VASP, 3 runs (1 to 8 atoms): 395 to 846 s each on 16 vCPUs (AMD EPYC).", "r²SCAN+rVV10 single points on a crystal at several volumes in VASP, 3 runs (1 to 8 atoms): 132 to 819 s each on 16 vCPUs (AMD EPYC).", "a search with the learned potential PET-MAD, 5 runs (64 atoms): 43 to 73 s each on 16 vCPUs (AMD EPYC, Intel Xeon).", "rev-vdW-DF2 relaxation of a slab in VASP, with the learned potential PET-MAD choosing the steps, 7 runs (64 atoms): 644 to 1,389 s each on 16 vCPUs (AMD EPYC, Intel Xeon).", "rev-vdW-DF2 single point on a slab in VASP, with Bader's charges by critic2, 6 runs (64 atoms): 477 to 953 s each on 16 vCPUs (AMD EPYC, Intel Xeon).", "RPBE, BEEF-vdW and r²SCAN+rVV10 single points on a slab in VASP, 5 runs (64 atoms): 2,163 to 3,973 s each on 16 vCPUs (AMD EPYC, Intel Xeon).", "rev-vdW-DF2 test for spin in VASP, 5 runs (64 atoms): 1,634 to 2,799 s each on 16 vCPUs (AMD EPYC, Intel Xeon)."]}